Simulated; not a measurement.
{"formula": "CeAgSi2", "space_group": "Cmcm", "property": "a calculation that gave no result", "of": {"calculation": "magnetocrystalline anisotropy", "settings": {"functional": "r2SCAN", "self-consistent": false}}, "method": {"name": "magnetocrystalline anisotropy, for the crystal as relaxed in r²SCAN", "program": "dft"}, "notes": ["The remaining notes are on the crystal's structure and ground state.", "r²SCAN leaves the 4f electron of trivalent Ce at the Fermi level, which can make an insulator a metal. A partly filled 4f shell has several states in r²SCAN, and a calculation can end in one that is up to 0.1 eV per atom above the lowest.", "r²SCAN can give a metal moments that are too large, or that the real one lacks, and can choose the wrong order."], "structure": {"cell": {"a": 4.239, "b": 17.54, "c": 4.244}, "sites": [["Ce", "4c", 0, 0.0976, 0.25], ["Ag", "4c", 0, 0.7518, 0.25], ["Si", "4c", 0, 0.3357, 0.25], ["Si", "4c", 0, 0.4676, 0.25]], "relaxed_in": "r²SCAN", "starting_structure": "a calculated one from the Materials Project"}, "ground_state": {"method": "r²SCAN", "program": "dft", "energy_above_hull_meV_per_atom": 0, "magnetic_order": "antiferromagnetic"}, "notes_on_the_results": {"notes": ["The anisotropy is not settled, since the spins' response to spin–orbit coupling could not be solved."]}, "run_times": {"this_calculation": ["r²SCAN single point with force-theorem magnetic anisotropy, stopped by an error (16 atoms, 150 k-points, spin-polarised): 2.2 min on 16 vCPUs (AMD EPYC)."]}}